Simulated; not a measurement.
{"formula": "ScMgRhIn3", "space_group": "Pmma", "property": "optical response and colour of a metal", "method": {"name": "r²SCAN", "program": "dft", "known_error": "In our tests on 21 metals, its reflectance near 633 nm missed the measured one by 4 percentage points in the median, but by 19 to 28 in copper, TiN and AuAl₂, and in an earlier test by 38 in VN."}, "notes": ["The spectrum is that of independent particles, without local fields or spin–orbit coupling. The free electrons' damping isn't calculated, but taken as 0.1 eV. The transitions between bands are smeared by 0.1 eV, and their lifetimes, which would smooth peaks and dips, are left out.", "A reflectance is a flat surface's at normal incidence, and the colour is that of its mirror reflection in daylight. They and ε are means over polarisations. The film is free-standing and has that mean ε, and the sunlight is AM1.5G. The sphere is far smaller than the wavelength, and a value for a range is a mean over photon energy. The dip is the lowest clear local minimum from 390 to 750 nm, and its place is only rough.", "The lowest plasmon is taken as the first energy at which ε₁ rises through zero with an ε₂ under 2, or under 5 if that zero is sharp. The strongest peak of energy loss can lie far higher. Over 8 eV ε₁ often grazes zero, so the plasmon can be many eV wide, and another zero could have counted. Its energy hasn't been tested against measurement."], "values": {"unscreened_plasma_energy_of_free_electrons_eV": 3.38, "least_unscreened_plasma_energy_over_polarisations_eV": 2.88, "polarisation_of_plasmon_and_onset": "along b", "lowest_plasmon_eV": 12.89, "interband_onset_eV": null, "reflectance_percent": {"450 nm": 57, "550 nm": 59, "633 nm": 61, "650 nm": 61}, "permittivity_at_633_nm": {"ε1": -1.4, "ε2": 30}, "dip_in_reflectance": {"wavelength_nm": 410, "reflectance_percent": 54}, "interband_ε2": {"0.5 eV": 28, "0.75 eV": 30, "1 eV": 40, "1.25 eV": 35, "1.5 eV": 33, "2 eV": 29, "3 eV": 17, "5 eV": 7.1}, "plasmonic_quality_−ε1/ε2_at_633_nm": 0.04, "colour_CIELAB": {"L*": 81, "a*": 0, "b*": 2, "C*": 2}, "sunlight_absorbed_by_an_opaque_piece_percent": 41, "daylight_through_a_10_nm_film_percent": 17, "width_of_hyperbolic_range_eV": 0.0, "absorption_of_a_small_sphere_in_water_um2_per_um3": {"400 to 700 nm": 13, "700 to 1350 nm": 3.6}, "mean_interband_ε2_from_800_to_2500_nm": 34}, "structure": {"cell": {"a": 8.697, "b": 3.881, "c": 7.338}, "sites": [["Sc", "2e", 0.25, 0, 0.4171], ["Mg", "2a", 0, 0, 0], ["Rh", "2e", 0.25, 0, 0.7978], ["In", "2f", 0.25, 0.5, 0.0771], ["In", "4j", 0.0499, 0.5, 0.6855]], "relaxed_in": "r²SCAN", "starting_structure": "a calculated one, made by putting other elements into a structure from the Materials Project or the Crystallography Open Database and relaxing it with the learned potential PET-OMat"}, "ground_state": {"method": "r²SCAN", "program": "dft", "energy_above_hull_meV_per_atom": 29, "magnetic_order": "none"}, "notes_on_the_results": {"notes": ["The free electrons' plasma energy is 3.38 eV (3.1 along a, 4.0 along b and 2.9 along c). The plasmon is given for light polarised along b, where the crystal conducts best. That polarisation's ε₁ first rises through zero at 0.73 eV, but with an ε₂ of 18 that is too damped to count as a plasmon. The lowest zero that is sharp, or has little loss, is the plasmon at 12.89 eV.", "Up to 8 eV, the mean ε₂ of the transitions between bands has a local peak of 40 at 1.0 eV. For light polarised along b, the ε₂ of the transitions between bands is already over 1 at 0.3 eV, the lowest energy that is looked at, so no onset is given. A clear window, in which it stays under 1 just above the plasmon, is looked for only where the plasmon lies under 5 eV.", "At 633 nm, by axis, ε is −6.1 + 29i along a, 0.81 + 38i along b and 1.2 + 25i along c. Depending on the polarisation, it reflects 63% along a, 63% along b and 56% along c, a contrast of 7 points.", "The absorption of a small sphere of it in water has no strong, clear peak between 0.5 and 5 eV, but rises to 74 μm² per μm³ by 5 eV. The sphere's plasmon needs ε₁ near −3.5 and a small ε₂.", "From 0.35 eV to 0.73 eV, ε₁ is negative for one polarisation and positive for another, and that is the widest of several such stretches. But to count as hyperbolic it has to be larger in size than ε₂ in both, and no such range is 0.05 eV wide. Within that stretch it comes nearest at 0.60 eV, where ε is 24 + 26i along a, −19 + 21i along b and 18 + 47i along c."]}, "run_times": {"this_property": ["r²SCAN single point with independent-particle optics (12 atoms, 270 k-points, 135-point k-mesh for the optics, 169 bands, k·p interpolation between the k-points): 2.5 min on 4 vCPUs (AMD EPYC)."]}}